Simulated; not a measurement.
{"formula": "Mn2RuZnN", "space_group": "P4/mmm", "property": "Bader charges", "method": {"name": "r²SCAN, with Bader's analysis of the density", "program": "our DFT code", "known_error": "In our tests on over 100 crystals, our DFT code's and VASP's mean charges of an element differed by 0.01 e in the median, and by about 0.3 e at most, in perchlorates, where our DFT code's match a calculation with all the electrons."}, "notes": ["A Bader charge is not an oxidation state: in a salt it's usually smaller, and in an alloy it also counts how the atoms share the space.", "Our own script averages the atoms' charges, and gives any maximum of the density on a bond between two like atoms of a non-metal or metalloid to those atoms.", "Electrons between the atoms, as in an electride, count as an atom's unless the density has a maximum there.", "The remaining notes are on the crystal's structure and ground state.", "r²SCAN can give a metal moments that are too large, or that the real one lacks, and can choose the wrong order.", "r²SCAN's large moments on Mn made several metals' volumes over 5% too large in our tests."], "values": {"mean_charges_e": {"Mn": 0.81, "Ru": -0.1, "Zn": -0.03, "N": -1.48}, "mean_basin_volumes_Å3": {"Mn": 11.1, "Ru": 16.6, "Zn": 14.1, "N": 8.4}}, "structure": {"cell": {"a": 3.892, "c": 4.046}, "sites": [["Mn", "2e", 0, 0.5, 0.5], ["Ru", "1a", 0, 0, 0], ["Zn", "1c", 0.5, 0.5, 0], ["N", "1b", 0, 0, 0.5]], "relaxed_in": "r²SCAN", "starting_structure": "a calculated one from the Alexandria database"}, "ground_state": {"method": "r²SCAN", "program": "our DFT code", "energy_above_hull_meV_per_atom": 78, "magnetic_order": "antiferromagnetic"}, "run_times": {"this_property": ["Our DFT code, r²SCAN single point with Bader charges (10 atoms, 726 k-points, spin-polarised): 71 s on 4 vCPUs (Intel Xeon)."]}}